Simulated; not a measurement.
{"defect": "interstitial O", "place": "1.2 Å into the Ge from interface 1, Ge(001) under GeO₂", "stack": "GeO₂ on Ge(001)", "series": ["interstitial O in a stack of GeO₂ on Ge(001), by its depth at interface 1, Ge(001) under GeO₂"], "model": "The clean cell has 193 atoms and is 11.4 × 11.4 Å in the plane. It repeats 18 Å of Ge and 11 Å of amorphous GeO₂, with no vacuum. In the plane the Ge has r²SCAN's lattice constant (a = 5.677 Å). The film is one small, fully bonded network of about 3.6 g/cm³, which stands in for the glass. The channel's atoms with one, two and three bonds to O number 4, 4 and 0 at interface 1, and 1, 4 and 3 at interface 2. The cell is one of 48 networks that were annealed by switching bonds under a model of springs, with six H atoms on chosen sorts of site. The learned potential PET-MAD relaxed the lowest, and r²SCAN chose among eight for a low energy, a clean gap, a small field in the channel and a usual density. The cell was aged until 47 anneals and pushes with PET-MAD proposed nothing that r²SCAN put 0.01 eV lower. r²SCAN then relaxed its atoms and its period. A real interface has many local structures, and this is only one.", "method": "Plane-wave PAW DFT in our DFT code, with waves that fade out about a cutoff of 510 eV and end at 561, the one k-point (¼, ¼, ¼) and 0.01 eV of Gaussian smearing. The meta-GGA r²SCAN and the screened hybrid HSE06 each relaxed all the atoms, at a fixed lattice. The learned potential PET-MAD, which knows no charge, relaxed 78 starts near this site and proposed 20 forms. Rough neutral single points, and then the relaxed states' orbitals, suggested which charges could be stable with the Fermi level between about -1.6 and 1.6 eV on HSE06's scale below. No charge past ±4 was tried, nor past ±2 in a cell that differs from the clean one only by an O atom or an added H. r²SCAN relaxed the likeliest forms, and some that were built by rule, with the charge +1, 0, −1 or −2. In each charge that it held, it also relaxed any new form among the lowest two that another learned potential found from those forms and 32 or more distortions. That search had two rounds, whose starts and forms are counted together, repeats included. The second had more and other distortions, and handed up to twice as many forms to r²SCAN. HSE06 relaxed the lowest of them and further starts, with the charge +1, 0, −1 or −2. Each charge's lowest state was then solved again, in every functional, with a free spin and a search for lower electronic states. A charge counts only if it stays at the defect. Its periodic images are removed by this study's own solution of Komsa and Pasquarello's model, with a Gaussian charge and a fitted dipole between layers of calculated permittivity, lined up at the far atoms. As a check, HSE06 relaxed each state again in a cell of twice the area, without that search. A layer's band edges are calculated apart, in the same functional on a k-mesh, and lined up by the potential at its inner atoms. They are the bulk material's, and lack a thin layer's confinement, though a monolayer's are those of the lone sheet. A crystal's have r²SCAN's shift from spin–orbit coupling, which nothing else has, and a glass's lie in the tails of its bands. No energy has vibrations or temperature.", "known_errors": "Against 10 measured levels of dangling bonds at Si and SiC under SiO₂, HSE06 was 0.58 eV off on average (28% of the gap). That failed our check, as it did no better between like cases than predicting no change. On Si its +1/0 levels were on average 0.31 eV too low (28%), and its 0/−1 levels 0.13 eV too high (12%). On SiC those of a C adatom over a second-layer C, which may not be the measured centre, were 2.01 eV too high (62%). Against 46 measured levels of main-group defects in bulk crystals, placed in the middle of such stacks' channels, HSE06 gave a value for 43, and was 0.13 eV off on average (7% of the gap). That missed our marks, but beat predicting no change between like cases. Against 24 measured levels of transition metals placed likewise, HSE06 was 0.18 eV off on average (13% of the gap). That passed our check. Against 9 measured levels in insulators, which are less surely assigned, HSE06 gave a value for 7, and was 0.54 eV off on average (8% of the insulator's calculated gap), mostly too low. That missed our marks, but beat predicting no change between like cases. Against 36 measured valence offsets at insulators, HSE06 was 0.73 eV off on average (36% of their size), mostly too low. That missed our marks, but beat predicting no change between like cases. HSE06's isotropic hyperfine couplings were a median of 22% from 9 measured ones. That missed our marks, but beat predicting no change between like cases. This stack's HSE06 barrier for holes from Ge into amorphous GeO₂, as a mean over its interfaces, is 0.64 eV (16%) under the median of 3 laboratories' measurements, which span 0.9 eV. A 4×4 k-mesh moved r²SCAN's formation energies of seven defects by up to 0.03 eV (about 1%) in a stack on Si that is 12 Å wide, and a Si vacancy's by 0.18 eV (about 5%) in one of 11 Å. The search for forms had one round unless the method says two, and it can miss a lower one, above all in a glass. After one round, a harder search put some charge over 0.1 eV lower in r²SCAN in 18 of 70 random defects, by 0.55 eV on average (19% of those formation energies) and up to 1.3. After two, a third round did so in 8 of 50 others, by 0.47 eV on average (23% of those formation energies) and up to 1.0. A state with fewer than two unpaired electrons had our DFT code's light search for lower electronic states, and its standard one lowered none of 180 such states. In 139 defects, VASP's r²SCAN levels on the same structures differed by 0.02 eV on average (0.8% of the first layer's HSE06 gap).", "notes": ["In HSE06's charge 0 and −2 the added atom has displaced one of the stack's own, which leaves O164 as the interstitial. ", "A cell of twice the area moves HSE06's energy of charge 0 by +0.19 eV and −2 by +0.46 eV, so the values aren't converged to better than that.", "The defect may have further levels in its own layer's wider gap, since a charge whose orbital lies in the bands of Ge can't be kept on it here.", "At a level outside the gap of Ge, one of the two charges would in time give its carrier to those bands. It stays at the defect here, since this thin cell's gap is wider or its own atoms hold it."], "conventions": "Edges, levels and orbitals count from each functional's own valence edge of Ge, where that layer comes nearest to the defect. A formation energy has the Fermi level there, and exchanges atoms with O₂ molecules. Atoms keep their numbers in the clean stack. The near atoms' places count from the defect's centre, with z across the layers. Each is at its periodic image nearest that, so a bond may cross the cell's edge. An IAO charge is an atom's charge in our DFT code's intrinsic atomic orbitals. A distortion includes any shift of whole layers against each other, which so small a cell can exaggerate.", "band_edges_eV": {"HSE06": {"Ge": {"valence": 0.0, "conduction": 0.67}, "amorphous GeO₂": {"valence": -3.5, "conduction": 1.69}}, "HISS": {"Ge": {"valence": 0.0, "conduction": 0.93}, "amorphous GeO₂": {"valence": -4.0, "conduction": 2.29}}, "TASK": {"Ge": {"valence": 0.0, "conduction": 0.73}, "amorphous GeO₂": {"valence": -3.08, "conduction": 2.15}}, "r²SCAN": {"Ge": {"valence": 0.0, "conduction": 0.26}, "amorphous GeO₂": {"valence": -2.82, "conduction": 1.12}}, "G₀W₀ from HSE06, in the bulk crystal, on HSE06's scale, with no like correction to the defect's levels": {"known_error": "G₀W₀'s edges aren't shown to be better than the hybrids'.", "Ge": {"valence": -0.51, "conduction": 0.27}}}, "lowest held charges as the Fermi level rises through the gap of Ge": {"HSE06": ["0"], "HISS": ["0"], "TASK": ["0"], "r²SCAN": ["0"]}, "charge_transition_levels": [{"charges": "0/−2", "eV": {"HSE06": 0.86, "HISS": 1.21, "TASK": 0.86, "r²SCAN": 0.6}, "against Ge": {"over the conduction edge": ["HSE06", "HISS", "TASK", "r²SCAN"]}, "in_HSE06": {"both_charges_can_be_the_lowest": true, "mass_weighted_distortion_angstrom_root_u": 12.7, "note": "The two charges differ in their bonds, so the distortion and any relaxation energy include that rebonding, which may have a barrier.", "note_on_the_distortion": "Its largest move is O145's, about 6 Å from the defect, and may be a rearrangement of the stack's own. The atoms within 5 Å of the defect give 4.6 Å√u.", "from the edges of Ge, eV": {"over_valence": 0.86, "under_conduction": -0.2}, "from the edges of amorphous GeO₂, eV": {"over_valence": 4.36, "under_conduction": 0.83}, "eV in a cell of twice the area": 1.0}}], "charge_states": [{"charge": "0", "formation_energy_eV": {"HSE06": -2.11, "HISS": -2.28, "r²SCAN": -2.33}, "in_HSE06": {"net_spin_moment_mu_B": 0, "atoms": [{"atom": "O194", "bonds_angstrom": {"Ge119": 1.757, "Ge127": 1.758}, "bond_angles_degrees": [131.8], "iao_charge": -0.85}, {"atom": "Ge85", "bonds_angstrom": {"O164": 1.784, "Ge94": 2.418, "Ge80": 2.424, "Ge77": 2.476}, "bond_angles_degrees": [94.5, 100.8, 107.6, 113.9, 114.2, 123.2], "iao_charge": 0.41, "iao_charge_in_the_clean_stack": -0.12}, {"atom": "Ge95", "bonds_angstrom": {"O164": 1.742, "O181": 1.751, "O170": 1.76, "Ge84": 2.404}, "bond_angles_degrees": [104.9, 105.1, 109.0, 110.4, 113.4, 113.7], "iao_charge": 1.29, "iao_charge_in_the_clean_stack": 0.94}, {"atom": "Ge119", "bonds_angstrom": {"O144": 1.733, "O155": 1.74, "O194": 1.757, "O167": 1.761}, "bond_angles_degrees": [106.1, 107.8, 108.2, 108.9, 110.2, 115.5], "iao_charge": 1.66, "iao_charge_in_the_clean_stack": 1.66}, {"atom": "O164", "bonds_angstrom": {"Ge95": 1.742, "Ge85": 1.784}, "bond_angles_degrees": [125.6], "iao_charge": -0.82, "iao_charge_in_the_clean_stack": -0.86}, {"atom": "Ge127", "bonds_angstrom": {"O187": 1.733, "O182": 1.739, "O133": 1.743, "O194": 1.758}, "bond_angles_degrees": [105.6, 107.6, 109.2, 109.3, 110.7, 114.3], "iao_charge": 1.66, "iao_charge_in_the_clean_stack": 1.65}], "new_bonds_angstrom": {"Ge85–O164": 1.78, "Ge95–O164": 1.74, "Ge119–O194": 1.76, "Ge127–O194": 1.76}, "broken_bonds_angstrom": {"Ge85–Ge95": 3.14, "Ge119–O164": 4.57, "Ge127–O164": 4.17}, "largest_move_of_a_host_atom_angstrom": {"within 5 Å": 3.34, "beyond": 0.23}, "included_correction_for_periodic_images_eV": 0.0, "near_atoms_angstrom": {"O194": [0.0, 0.0, 0.0], "Ge119": [-1.31, 0.35, 1.12], "Ge127": [1.4, -1.05, 0.12], "O182": [1.47, -1.93, -1.38], "O155": [-1.03, -0.67, 2.51], "O167": [-1.17, 2.03, 1.62], "O133": [1.16, -2.17, 1.44], "O181": [-1.28, 2.34, -1.03], "O187": [2.9, -0.22, 0.41], "O144": [-2.91, 0.1, 0.5], "O170": [-2.21, -0.11, -2.36], "Ge112": [-0.29, -2.24, 2.4], "Ge121": [-0.7, 3.21, 0.36], "Ge95": [-1.5, 1.49, -2.55], "O164": [0.11, 1.2, -3.14], "O185": [1.0, 3.37, 0.79], "Ge94": [2.12, -1.36, -2.92], "Ge85": [0.59, -0.08, -4.28], "Ge84": [-2.71, 2.9, -4.07], "Ge77": [-1.05, -1.46, -5.53], "Ge80": [1.9, 1.39, -5.69]}}, "change of HSE06's formation energy in a cell of twice the area, eV": 0.19, "higher_forms_without_the_electronic_search": {"r²SCAN": [{"eV_higher": 3.41, "net_spin_moment_mu_B": 0, "new_bonds_angstrom": {"Ge95–O194": 1.84, "Ge119–O181": 2.25, "Ge121–O186": 1.97, "Ge125–O167": 1.95, "O181–O194": 1.46}, "broken_bonds_angstrom": {"Ge95–O181": 2.71}}]}}, {"charge": "−2", "formation_energy_eV": {"HSE06": -0.39, "HISS": 0.14, "r²SCAN": -1.14}, "in_HSE06": {"net_spin_moment_mu_B": 0, "atoms": [{"atom": "O194", "bonds_angstrom": {"Ge119": 1.748, "Ge127": 1.752}, "bond_angles_degrees": [134.1], "iao_charge": -0.84}, {"atom": "Ge85", "bonds_angstrom": {"O164": 1.779, "Ge94": 2.433, "Ge80": 2.435, "Ge77": 2.49}, "bond_angles_degrees": [96.2, 101.6, 106.7, 113.3, 113.9, 122.7], "iao_charge": 0.41, "iao_charge_in_the_clean_stack": -0.12}, {"atom": "Ge95", "bonds_angstrom": {"O164": 1.755, "O170": 1.775, "O181": 1.798, "Ge84": 2.466}, "bond_angles_degrees": [102.6, 103.2, 104.7, 113.3, 115.4, 116.0], "iao_charge": 1.21, "iao_charge_in_the_clean_stack": 0.94}, {"atom": "Ge119", "bonds_angstrom": {"O144": 1.729, "O194": 1.748, "O155": 1.752, "O167": 1.79}, "bond_angles_degrees": [103.9, 105.5, 107.1, 109.2, 111.0, 119.1], "iao_charge": 1.65, "iao_charge_in_the_clean_stack": 1.66}, {"atom": "O164", "bonds_angstrom": {"Ge95": 1.755, "Ge85": 1.779}, "bond_angles_degrees": [126.6], "iao_charge": -0.82, "iao_charge_in_the_clean_stack": -0.86}, {"atom": "Ge127", "bonds_angstrom": {"O182": 1.732, "O187": 1.734, "O133": 1.748, "O194": 1.752}, "bond_angles_degrees": [106.2, 108.5, 108.7, 109.4, 111.4, 112.6], "iao_charge": 1.66, "iao_charge_in_the_clean_stack": 1.65}], "new_bonds_angstrom": {"Ge85–O164": 1.78, "Ge95–O164": 1.76, "Ge119–O194": 1.75, "Ge125–O167": 2.22, "Ge127–O194": 1.75}, "broken_bonds_angstrom": {"Ge85–Ge95": 3.16, "Ge119–O164": 4.49, "Ge127–O164": 4.19}, "largest_move_of_a_host_atom_angstrom": {"within 5 Å": 3.32, "beyond": 0.86}, "included_correction_for_periodic_images_eV": 0.04, "near_atoms_angstrom": {"O194": [0.07, -0.05, -0.01], "Ge119": [-1.27, 0.33, 1.05], "Ge127": [1.47, -1.09, 0.11], "O181": [-1.25, 2.11, -0.87], "O155": [-1.03, -0.74, 2.42], "O167": [-1.11, 1.99, 1.71], "O182": [1.58, -1.93, -1.4], "O133": [1.18, -2.25, 1.39], "O144": [-2.89, 0.09, 0.49], "O187": [2.92, -0.22, 0.47], "O170": [-2.19, -0.06, -2.43], "Ge112": [-0.3, -2.31, 2.3], "Ge121": [-0.76, 3.22, 0.39], "O164": [0.14, 1.23, -3.12], "Ge95": [-1.49, 1.57, -2.57], "O185": [0.91, 3.48, 0.85], "Ge94": [2.23, -1.31, -2.94], "Ge85": [0.64, -0.03, -4.27], "Ge77": [-1.0, -1.44, -5.51], "Ge84": [-2.71, 3.13, -4.04], "Ge80": [1.95, 1.43, -5.71]}}, "change of HSE06's formation energy in a cell of twice the area, eV": 0.46, "higher_forms_without_the_electronic_search": {"HSE06": [{"eV_higher": 0.17, "net_spin_moment_mu_B": 0, "new_bonds_angstrom": {"Ge96–O194": 1.82, "Ge121–O194": 1.78, "Ge125–O167": 1.82}, "broken_bonds_angstrom": {"Ge89–Ge96": 3.04, "Ge121–O167": 3.08}}], "r²SCAN": [{"eV_higher": 0.18, "net_spin_moment_mu_B": 0, "new_bonds_angstrom": {"Ge96–O194": 1.82, "Ge121–O194": 1.79, "Ge125–O167": 1.83}, "broken_bonds_angstrom": {"Ge89–Ge96": 3.07, "Ge121–O167": 2.98}}, {"eV_higher": 0.25, "net_spin_moment_mu_B": 0, "new_bonds_angstrom": {"Ge96–O194": 1.79, "Ge119–O181": 2.09, "Ge121–O194": 1.89, "Ge125–O167": 2.0}, "broken_bonds_angstrom": {"Ge89–Ge96": 3.34}}, {"eV_higher": 0.65, "net_spin_moment_mu_B": 0, "new_bonds_angstrom": {"Ge95–O194": 1.87, "Ge119–O181": 1.96, "Ge121–O194": 1.84, "Ge125–O167": 1.96}}, {"eV_higher": 1.42, "net_spin_moment_mu_B": 0, "new_bonds_angstrom": {"Ge119–O181": 2.04, "Ge121–O194": 1.77, "Ge122–O194": 1.94, "Ge125–O167": 2.06}}]}}], "to_add_to_HSE06's_formation_energies_eV": {"with O from amorphous GeO₂ that is in equilibrium with the element Ge": 2.42}, "charges_tried_and_not_held": {"HSE06": {"+1": "a hole lay in the stack's own filled states, wholly or in part", "−1": "an electron lay in the stack's own empty states, wholly or in part"}, "r²SCAN": {"+1": "a hole lay in the stack's own filled states, wholly or in part", "−1": "an electron lay in the stack's own empty states, wholly or in part"}}, "agreement_of_the_functionals": {"formation_energies_of_one_sign": "1 of 2"}, "run_times": ["r²SCAN relaxation in our DFT code, 11 runs (193 to 194 atoms): 119 to 958 s each on 16 vCPUs (AMD EPYC, Intel Xeon).", "search of the defect's forms with the learned potential PET-MAD, 2 runs (194 atoms): 255 to 284 s each on 16 vCPUs (Intel Xeon).", "r²SCAN single point with a search for lower states in our DFT code (193 atoms): 159 s on 16 vCPUs (AMD EPYC).", "r²SCAN rough single points on the proposed forms in our DFT code, 4 runs (194 atoms): 89 to 198 s each on 16 vCPUs (AMD EPYC, AMD EPYC 9755).", "relaxations with a learned potential, and not DFT, 4 runs (194 atoms): 3 to 12 s each on one shared H100.", "r²SCAN single point with a search for lower states in our DFT code, 3 runs (194 atoms): 12 to 20 s each on one H100.", "r²SCAN relaxation in our DFT code, 9 runs (193 to 194 atoms): 14 to 26 s each on one H100.", "HSE06 relaxation in our DFT code (193 atoms): 317 s on 32 vCPUs (AMD EPYC).", "HSE06 single point with a search for lower states in our DFT code (193 atoms): 48 s on one H200.", "HSE06 relaxation in our DFT code, 8 runs (194 to 387 atoms): 20 to 68 s each on one H100.", "HSE06 single point with a search for lower states in our DFT code, 2 runs (194 atoms): 43 to 45 s each on one H100.", "HISS single point with a search for lower states in our DFT code, 2 runs (194 atoms): 82 to 104 s each on one H100.", "HISS single point with a search for lower states in our DFT code (193 atoms): 60 s on one H200.", "TASK single point with a search for lower states in our DFT code, 2 runs (194 atoms): 14 s each on one H100.", "TASK single point with a search for lower states in our DFT code (193 atoms): 150 s on 16 vCPUs (AMD EPYC).", "HSE06 relaxation in our DFT code (386 atoms): 55 s on one H200."]}